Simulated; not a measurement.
{"formula": "FeP2TeO8", "space_group": "P-1", "property": "altermagnetism and spin splitting", "method": {"name": "r²SCAN+U (U = 2.5 eV on Fe)", "program": "dft", "known_error": "Its classing of a given order agreed with a second analysis for all 137 antiferromagnets in our tests, so it is as sure as the calculated order and structure."}, "notes": ["The values leave out spin–orbit coupling.", "The remaining notes are on the crystal's structure and ground state.", "In our tests on oxides, the gap in r²SCAN with a U missed measured ones by 0.5 eV on average, and was about as often too wide as too narrow.", "r²SCAN+U can choose the wrong magnetic order, or give one to a crystal that really has none."], "values": {"is_altermagnet": false, "largest_spin_moment_within_a_sphere_μB": 3.33}, "structure": {"cell": {"a": 4.92, "b": 7.073, "c": 9.824, "alpha": 88.54, "beta": 82.3, "gamma": 88.83}, "sites": [["Fe", "2i", 0.071, 0.1864, 0.2717], ["P", "2i", 0.1076, 0.7499, 0.3956], ["P", "2i", 0.3629, 0.7203, 0.9121], ["Te", "2i", 0.4123, 0.2822, 0.8037], ["O", "2i", 0.1101, 0.75, 0.5478], ["O", "2i", 0.1813, 0.2902, 0.6373], ["O", "2i", 0.2154, 0.8824, 0.8491], ["O", "2i", 0.2416, 0.9245, 0.3177], ["O", "2i", 0.2622, 0.5363, 0.845], ["O", "2i", 0.2767, 0.6973, 0.0699], ["O", "2i", 0.3173, 0.5904, 0.3293], ["O", "2i", 0.3275, 0.2671, 0.1104]], "relaxed_in": "r²SCAN+U (U = 2.5 eV on Fe)", "starting_structure": "a calculated one from the Alexandria database"}, "ground_state": {"method": "r²SCAN+U", "program": "dft", "energy_above_hull_meV_per_atom": 46, "magnetic_order": "antiferromagnetic"}, "notes_on_the_results": {"notes": ["In the calculated order, spins are opposed in all of the Fe–Fe pairs at 4.92 Å and in all at 5.12 Å. The real crystal's pattern can be another.", "It isn't an altermagnet, since a translation takes one spin's atoms to the other's, which makes the two spins' bands the same at every k-point. None of the orders that were searched is one."]}}